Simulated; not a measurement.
{"formula": "SrUO2N", "space_group": "I4/mcm", "property": "refractive index and optical absorption", "method": {"name": "r²SCAN by independent particles, moved to HSE06's gap, without excitons, local fields, phonons or spin–orbit coupling", "program": "dft", "known_error": "We have no test on magnets, and in our tests on 54 other crystals with direct gaps over 1.2 eV, it missed the refractive index measured below the gap by 3% on average."}, "notes": ["Spin–orbit coupling, which is left out, splits a partly filled f shell, and may change the gap and this spectrum markedly.", "The onsets share the error of HSE06's gap. We have no test on such magnets, and in our tests on four magnetic dioxides of actinides HSE06 missed the measured gap by 0.3 eV on average.", "The remaining notes are on the crystal's structure and ground state.", "A partly filled 5f shell has several states in r²SCAN, and a calculation can end in one that is up to 0.1 eV per atom above the lowest, with another gap and another ranking of the magnetic orders.", "The ground state's moments on uranium are the spins alone, without the orbital moments that spin–orbit coupling brings. The real moments on uranium, and their order, may be quite different, or they may vanish.", "r²SCAN puts the filled 5f levels of uranium too high and the empty ones too low, so the real gap may be much wider than r²SCAN's, as it was by 1.5 to 2 eV in our tests of three dioxides.", "With spin–orbit coupling a gap in r²SCAN is usually too narrow, so it needn't be nearer the real one than the gap without.", "r²SCAN can choose the wrong magnetic order, or give one to a crystal that really has none."], "caution": "Some of these results are doubtful; see the notes after them.", "values": {"refractive_index_at_long_wavelengths": 2.19, "electronic_permittivity": 4.79, "refractive_index_at_589_nm": 2.25, "refractive_index_at_589_nm_by_polarisation": {"across c": 2.1, "along c": 2.51}, "birefringence_at_long_wavelengths": 0.371, "birefringence_at_589_nm": 0.412, "abbe_number": 28, "onset_of_direct_absorption_at_1_per_μm_eV": 3.71, "onset_above_band_gap_eV": 0.41, "onset_of_direct_absorption_at_10_per_μm_eV": 5.27, "direct_absorption_at_589_nm_per_μm": 0, "efficiency_of_an_ideal_solar_cell_0.5_μm_thick_by_direct_absorption_percent": 0.6}, "structure": {"cell": {"a": 6.018, "c": 8.555}, "sites": [["Sr", "4b", 0, 0.5, 0.25], ["U", "4c", 0, 0, 0], ["O", "8h", 0.1764, 0.6764, 0], ["N", "4a", 0, 0, 0.25]], "relaxed_in": "r²SCAN", "starting_structure": "a calculated one from the Alexandria database"}, "ground_state": {"method": "r²SCAN", "program": "dft", "energy_above_hull_meV_per_atom": 0, "magnetic_order": "antiferromagnetic"}, "notes_on_the_results": {"notes": ["Every transition is moved up by 1.89 eV, which makes the least direct gap 3.30 eV, as in HSE06. That is also its band gap.", "The transition across r²SCAN's least direct gap, at Γ, is forbidden or nearly so: its Kane energy 2|p|²/m is under 0.01 eV. The first transition at that point whose mean Kane energy is 1 eV or more lies 2.00 eV higher.", "Direct absorption that is under 1 per μm, but can still matter in a thick piece, begins at the least direct gap of 3.30 eV.", "Some polarisation reaches 1 per μm at 3.63 eV, and at 3.72 eV all of them do, a spread of 0.10 eV. By axis, it is first reached at 3.72 eV across c and 3.63 eV along c.", "Up to 10 eV, the mean ε₂, smoothed by 0.1 eV, has peaks of 0.23 at 3.9 eV, 5.9 at 6.5 eV, 8.3 at 7.2 eV and 5.9 at 9.1 eV.", "The shift exceeds the gap that it corrects, so the strength of the absorption near the edge is uncertain. Where that absorption is strong, the index is uncertain too, even at long wavelengths. In a magnet one shift for all transitions is crude, and those within an ion's own shell, which colour many such crystals, are missing. With uranium, spin–orbit coupling could lower the edge by anything from almost nothing to about 1.2 eV, and no value from this spectrum is corrected for that. If p, d or f levels of uranium form a band edge, spin–orbit coupling mixes them, which can brighten a weak or forbidden transition, though not one that parity forbids, and can shrink the spread between polarisations. r²SCAN misplaces the f levels of uranium, so the transitions from or to them are unreliable."]}, "run_times": {"this_property": ["HSE06 single point with band energies, 2 runs (10 atoms, 75 k-points, spin-polarised): 1.8 min (bands at 6 k-points) and 3.0 min (bands at 7 k-points) on 16 vCPUs (Intel Xeon).", "PBEsol+U single point, 2 runs (10 atoms, 16 k-points, spin-polarised): 5 to 6 s each on 4 vCPUs (AMD EPYC).", "PBEsol+U search for the lowest filling of the orbitals (10 atoms, 16 k-points, spin-polarised, light settings): 9 s on 4 vCPUs (Intel Xeon).", "r²SCAN single point with independent-particle optics, 2 runs (10 atoms, 6×6×6 k-mesh, spin-polarised): 71 s (1 k-point for the optics, 48 empty bands) and 4.5 min (67 empty bands, k·p interpolation between the k-points) on 4 vCPUs.", "Together these used 1.7 vCPU-hours."]}}